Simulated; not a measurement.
{"series": "On the (10-14) face of a dichloride of the CdCl₂ type, Si(CH₃)₃(NMe₂) hands one NMe₂ to a metal atom, and leaves with one of the surface's halogen atoms", "what_changes": "the compound", "about": "These values are gathered from the members' own records, and the series may have further members that aren't given here. A pair of members is compared in the methods that have both. The methods disagree on it if two put it in opposite orders, each by more than any stated margin, and it's otherwise too close to tell if one is within that margin. Signs are counted likewise. A percentage is null where the mean size is within the margin. Agreement between methods doesn't show that they're right.", "quantities": [{"quantity": "the barrier from the lowest earlier minimum on the surface to the saddle, in eV", "methods_and_checks": ["A model of a step in thermal atomic layer etching. Materials and reagents are varied systematically, so this pair needn't be a known or workable etch. A star marks what is bound to the surface. Each gas is the one written molecule, though some would condense or form dimers, as those of Al and Ga do strongly. Plane-wave PAW DFT on slabs in the DFT code, with no zero-point terms. A learned potential proposed the structures, r²SCAN+rVV10 converged them, and any other method is a single point on those. This sort missed our check against the temperatures at which chlorosilanes begin to exchange Cl for F on fluoride powders, which tests only an order. Over 14 cases, the path's highest point over the free reagent in r²SCAN+rVV10 put 16 of 22 like pairs (73%) in the measured order, where the mark was 75% and chance gives 50%. No other reagent or sort of surface was tested. Si(CH₃)₄, which doesn't react, lay above SiCl₄ on 5 of the 5 fluorides that have both values, where the mark was 5 of 6. No single step's measured barrier was found. RPBE has no dispersion term, so can put a state that dispersion binds, as it does a large adsorbed molecule, far too high. The methods' agreement is therefore also counted without it. A search with twice the effort and another seed led DFT to a highest saddle or a product over 0.1 eV lower in 8 of 28 repeated cases (by up to 1.19 eV), and to another sort of outcome in 3. On bare oxides alone, it found a lower one in 4 of 7. "], "members": [{"member": "MgCl₂", "note": "Cl* + Si(CH₃)₃(NMe₂) → NMe₂* + SiCl(CH₃)₃. NMe₂ is dimethylamide. Si goes to a bridging Cl of the same Mg atom. Its own record lists a doubt.", "r²SCAN+rVV10": 2.34, "HSE06-D3(BJ)": 2.3, "rev-vdW-DF2": 2.16, "RPBE": 2.18, "ωB97M-V": 2.41}, {"member": "NiCl₂", "note": "Cl* + Si(CH₃)₃(NMe₂) → NMe₂* + SiCl(CH₃)₃. NMe₂ is dimethylamide. Si goes to a bridging Cl of the same Ni atom. The gap all but closes on the way. Its own record lists a doubt.", "r²SCAN+rVV10": 2.0, "HSE06-D3(BJ)": 2.02, "rev-vdW-DF2": 1.61, "RPBE": 1.66}], "agreement": {"margin": 0.03, "all methods but RPBE": {"on_each_member's_sign": {"agree": 2, "disagree": 0}, "on_each_pair's_order": {"agree": 1, "disagree": 0}}, "all methods": {"on_each_member's_sign": {"agree": 2, "disagree": 0}, "on_each_pair's_order": {"agree": 1, "disagree": 0}}, "HSE06-D3(BJ) against r²SCAN+rVV10": {"on_each_member's_sign": {"agree": 2, "disagree": 0}, "on_each_pair's_order": {"agree": 1, "disagree": 0}, "mean_difference": -0.01, "mean_absolute_difference_as_percent_of_the_mean_size": 1.4, "mean_absolute_difference_in_changes_between_members_as_percent_of_their_mean_size": 17.6}, "rev-vdW-DF2 against r²SCAN+rVV10": {"on_each_member's_sign": {"agree": 2, "disagree": 0}, "on_each_pair's_order": {"agree": 1, "disagree": 0}, "mean_difference": -0.285, "mean_absolute_difference_as_percent_of_the_mean_size": 13.1, "mean_absolute_difference_in_changes_between_members_as_percent_of_their_mean_size": 61.8}, "RPBE against r²SCAN+rVV10": {"on_each_member's_sign": {"agree": 2, "disagree": 0}, "on_each_pair's_order": {"agree": 1, "disagree": 0}, "mean_difference": -0.25, "mean_absolute_difference_as_percent_of_the_mean_size": 11.5, "mean_absolute_difference_in_changes_between_members_as_percent_of_their_mean_size": 52.9}}}, {"quantity": "the largest rise on the whole way from the reactants to the products, any desorption included, in eV", "methods_and_checks": ["A model of a step in thermal atomic layer etching. Materials and reagents are varied systematically, so this pair needn't be a known or workable etch. A star marks what is bound to the surface. Each gas is the one written molecule, though some would condense or form dimers, as those of Al and Ga do strongly. Plane-wave PAW DFT on slabs in the DFT code, with no zero-point terms. A learned potential proposed the structures, r²SCAN+rVV10 converged them, and any other method is a single point on those. This sort missed our check against the temperatures at which chlorosilanes begin to exchange Cl for F on fluoride powders, which tests only an order. Over 14 cases, the path's highest point over the free reagent in r²SCAN+rVV10 put 16 of 22 like pairs (73%) in the measured order, where the mark was 75% and chance gives 50%. No other reagent or sort of surface was tested. Si(CH₃)₄, which doesn't react, lay above SiCl₄ on 5 of the 5 fluorides that have both values, where the mark was 5 of 6. No single step's measured barrier was found. RPBE has no dispersion term, so can put a state that dispersion binds, as it does a large adsorbed molecule, far too high. The methods' agreement is therefore also counted without it. A search with twice the effort and another seed led DFT to a highest saddle or a product over 0.1 eV lower in 8 of 28 repeated cases (by up to 1.19 eV), and to another sort of outcome in 3. On bare oxides alone, it found a lower one in 4 of 7. "], "members": [{"member": "MgCl₂", "note": "Cl* + Si(CH₃)₃(NMe₂) → NMe₂* + SiCl(CH₃)₃. NMe₂ is dimethylamide. Si goes to a bridging Cl of the same Mg atom. A rearrangement probably hides the desorption's cost, so it may be far too low. Its own record lists a doubt.", "r²SCAN+rVV10": 2.34, "HSE06-D3(BJ)": 2.3, "rev-vdW-DF2": 2.16, "RPBE": 2.29, "ωB97M-V": 2.41}, {"member": "NiCl₂", "note": "Cl* + Si(CH₃)₃(NMe₂) → NMe₂* + SiCl(CH₃)₃. NMe₂ is dimethylamide. Si goes to a bridging Cl of the same Ni atom. A rearrangement probably hides the desorption's cost, so it may be far too low. The gap all but closes on the way. Its own record lists a doubt.", "r²SCAN+rVV10": 2.0, "HSE06-D3(BJ)": 2.02, "rev-vdW-DF2": 1.61, "RPBE": 1.91}], "agreement": {"margin": 0.03, "all methods but RPBE": {"on_each_member's_sign": {"agree": 2, "disagree": 0}, "on_each_pair's_order": {"agree": 1, "disagree": 0}}, "all methods": {"on_each_member's_sign": {"agree": 2, "disagree": 0}, "on_each_pair's_order": {"agree": 1, "disagree": 0}}, "HSE06-D3(BJ) against r²SCAN+rVV10": {"on_each_member's_sign": {"agree": 2, "disagree": 0}, "on_each_pair's_order": {"agree": 1, "disagree": 0}, "mean_difference": -0.01, "mean_absolute_difference_as_percent_of_the_mean_size": 1.4, "mean_absolute_difference_in_changes_between_members_as_percent_of_their_mean_size": 17.6}, "rev-vdW-DF2 against r²SCAN+rVV10": {"on_each_member's_sign": {"agree": 2, "disagree": 0}, "on_each_pair's_order": {"agree": 1, "disagree": 0}, "mean_difference": -0.285, "mean_absolute_difference_as_percent_of_the_mean_size": 13.1, "mean_absolute_difference_in_changes_between_members_as_percent_of_their_mean_size": 61.8}, "RPBE against r²SCAN+rVV10": {"on_each_member's_sign": {"agree": 2, "disagree": 0}, "on_each_pair's_order": {"agree": 1, "disagree": 0}, "mean_difference": -0.07, "mean_absolute_difference_as_percent_of_the_mean_size": 3.2, "mean_absolute_difference_in_changes_between_members_as_percent_of_their_mean_size": 11.8}}}, {"quantity": "the saddle's energy from the gas, in eV", "methods_and_checks": ["A model of a step in thermal atomic layer etching. Materials and reagents are varied systematically, so this pair needn't be a known or workable etch. A star marks what is bound to the surface. Each gas is the one written molecule, though some would condense or form dimers, as those of Al and Ga do strongly. Plane-wave PAW DFT on slabs in the DFT code, with no zero-point terms. A learned potential proposed the structures, r²SCAN+rVV10 converged them, and any other method is a single point on those. This sort missed our check against the temperatures at which chlorosilanes begin to exchange Cl for F on fluoride powders, which tests only an order. Over 14 cases, the path's highest point over the free reagent in r²SCAN+rVV10 put 16 of 22 like pairs (73%) in the measured order, where the mark was 75% and chance gives 50%. No other reagent or sort of surface was tested. Si(CH₃)₄, which doesn't react, lay above SiCl₄ on 5 of the 5 fluorides that have both values, where the mark was 5 of 6. No single step's measured barrier was found. RPBE has no dispersion term, so can put a state that dispersion binds, as it does a large adsorbed molecule, far too high. The methods' agreement is therefore also counted without it. A search with twice the effort and another seed led DFT to a highest saddle or a product over 0.1 eV lower in 8 of 28 repeated cases (by up to 1.19 eV), and to another sort of outcome in 3. On bare oxides alone, it found a lower one in 4 of 7. "], "members": [{"member": "MgCl₂", "note": "Cl* + Si(CH₃)₃(NMe₂) → NMe₂* + SiCl(CH₃)₃. NMe₂ is dimethylamide. Si goes to a bridging Cl of the same Mg atom. Its own record lists a doubt.", "r²SCAN+rVV10": 1.28, "HSE06-D3(BJ)": 1.2, "rev-vdW-DF2": 1.23, "RPBE": 2.29, "ωB97M-V": 1.23}, {"member": "NiCl₂", "note": "Cl* + Si(CH₃)₃(NMe₂) → NMe₂* + SiCl(CH₃)₃. NMe₂ is dimethylamide. Si goes to a bridging Cl of the same Ni atom. The gap all but closes on the way. Its own record lists a doubt.", "r²SCAN+rVV10": 0.8, "HSE06-D3(BJ)": 0.9, "rev-vdW-DF2": 0.55, "RPBE": 1.91}], "agreement": {"margin": 0.03, "all methods but RPBE": {"on_each_member's_sign": {"agree": 2, "disagree": 0}, "on_each_pair's_order": {"agree": 1, "disagree": 0}}, "all methods": {"on_each_member's_sign": {"agree": 2, "disagree": 0}, "on_each_pair's_order": {"agree": 1, "disagree": 0}}, "HSE06-D3(BJ) against r²SCAN+rVV10": {"on_each_member's_sign": {"agree": 2, "disagree": 0}, "on_each_pair's_order": {"agree": 1, "disagree": 0}, "mean_difference": 0.01, "mean_absolute_difference_as_percent_of_the_mean_size": 8.7, "mean_absolute_difference_in_changes_between_members_as_percent_of_their_mean_size": 37.5}, "rev-vdW-DF2 against r²SCAN+rVV10": {"on_each_member's_sign": {"agree": 2, "disagree": 0}, "on_each_pair's_order": {"agree": 1, "disagree": 0}, "mean_difference": -0.15, "mean_absolute_difference_as_percent_of_the_mean_size": 14.4, "mean_absolute_difference_in_changes_between_members_as_percent_of_their_mean_size": 41.7}, "RPBE against r²SCAN+rVV10": {"on_each_member's_sign": {"agree": 2, "disagree": 0}, "on_each_pair's_order": {"agree": 1, "disagree": 0}, "mean_difference": 1.06, "mean_absolute_difference_as_percent_of_the_mean_size": 101.9, "mean_absolute_difference_in_changes_between_members_as_percent_of_their_mean_size": 20.8}}}, {"quantity": "the adsorption energy, in eV", "methods_and_checks": ["A model of a step in thermal atomic layer etching. Materials and reagents are varied systematically, so this pair needn't be a known or workable etch. A star marks what is bound to the surface. Each gas is the one written molecule, though some would condense or form dimers, as those of Al and Ga do strongly. Plane-wave PAW DFT on slabs in the DFT code, with no zero-point terms. A learned potential proposed the structures, r²SCAN+rVV10 converged them, and any other method is a single point on those. This sort missed our check against the temperatures at which chlorosilanes begin to exchange Cl for F on fluoride powders, which tests only an order. Over 14 cases, the path's highest point over the free reagent in r²SCAN+rVV10 put 16 of 22 like pairs (73%) in the measured order, where the mark was 75% and chance gives 50%. No other reagent or sort of surface was tested. Si(CH₃)₄, which doesn't react, lay above SiCl₄ on 5 of the 5 fluorides that have both values, where the mark was 5 of 6. No single step's measured barrier was found. RPBE has no dispersion term, so can put a state that dispersion binds, as it does a large adsorbed molecule, far too high. The methods' agreement is therefore also counted without it. A search with twice the effort and another seed led DFT to a highest saddle or a product over 0.1 eV lower in 8 of 28 repeated cases (by up to 1.19 eV), and to another sort of outcome in 3. On bare oxides alone, it found a lower one in 4 of 7. "], "members": [{"member": "MgCl₂", "note": "Cl* + Si(CH₃)₃(NMe₂) → NMe₂* + SiCl(CH₃)₃. NMe₂ is dimethylamide. Its own record lists a doubt.", "r²SCAN+rVV10": -1.05, "HSE06-D3(BJ)": -1.09, "rev-vdW-DF2": -0.94, "RPBE": 0.11, "ωB97M-V": -1.18}, {"member": "NiCl₂", "note": "Cl* + Si(CH₃)₃(NMe₂) → NMe₂* + SiCl(CH₃)₃. NMe₂ is dimethylamide. The gap all but closes on the way. Its own record lists a doubt.", "r²SCAN+rVV10": -1.21, "HSE06-D3(BJ)": -1.12, "rev-vdW-DF2": -1.05, "RPBE": 0.25}], "agreement": {"margin": 0.03, "all methods but RPBE": {"on_each_member's_sign": {"agree": 2, "disagree": 0}, "on_each_pair's_order": {"agree": 0, "disagree": 0, "too_close_to_tell": 1}}, "all methods": {"on_each_member's_sign": {"agree": 0, "disagree": 2}, "on_each_pair's_order": {"agree": 0, "disagree": 1}}, "HSE06-D3(BJ) against r²SCAN+rVV10": {"on_each_member's_sign": {"agree": 2, "disagree": 0}, "on_each_pair's_order": {"agree": 0, "disagree": 0, "too_close_to_tell": 1}, "mean_difference": 0.025, "mean_absolute_difference_as_percent_of_the_mean_size": 5.8, "mean_absolute_difference_in_changes_between_members_as_percent_of_their_mean_size": 81.2}, "rev-vdW-DF2 against r²SCAN+rVV10": {"on_each_member's_sign": {"agree": 2, "disagree": 0}, "on_each_pair's_order": {"agree": 1, "disagree": 0}, "mean_difference": 0.135, "mean_absolute_difference_as_percent_of_the_mean_size": 11.9, "mean_absolute_difference_in_changes_between_members_as_percent_of_their_mean_size": 31.2}, "RPBE against r²SCAN+rVV10": {"on_each_member's_sign": {"agree": 0, "disagree": 2}, "on_each_pair's_order": {"agree": 0, "disagree": 1}, "mean_difference": 1.31, "mean_absolute_difference_as_percent_of_the_mean_size": 115.9, "mean_absolute_difference_in_changes_between_members_as_percent_of_their_mean_size": 187.5}}}, {"quantity": "the reaction energy, in eV", "methods_and_checks": ["A model of a step in thermal atomic layer etching. Materials and reagents are varied systematically, so this pair needn't be a known or workable etch. A star marks what is bound to the surface. Each gas is the one written molecule, though some would condense or form dimers, as those of Al and Ga do strongly. Plane-wave PAW DFT on slabs in the DFT code, with no zero-point terms. A learned potential proposed the structures, r²SCAN+rVV10 converged them, and any other method is a single point on those. This sort missed our check against the temperatures at which chlorosilanes begin to exchange Cl for F on fluoride powders, which tests only an order. Over 14 cases, the path's highest point over the free reagent in r²SCAN+rVV10 put 16 of 22 like pairs (73%) in the measured order, where the mark was 75% and chance gives 50%. No other reagent or sort of surface was tested. Si(CH₃)₄, which doesn't react, lay above SiCl₄ on 5 of the 5 fluorides that have both values, where the mark was 5 of 6. No single step's measured barrier was found. RPBE has no dispersion term, so can put a state that dispersion binds, as it does a large adsorbed molecule, far too high. The methods' agreement is therefore also counted without it. A search with twice the effort and another seed led DFT to a highest saddle or a product over 0.1 eV lower in 8 of 28 repeated cases (by up to 1.19 eV), and to another sort of outcome in 3. On bare oxides alone, it found a lower one in 4 of 7. "], "members": [{"member": "MgCl₂", "note": "Cl* + Si(CH₃)₃(NMe₂) → NMe₂* + SiCl(CH₃)₃. NMe₂ is dimethylamide. Its own record lists a doubt.", "r²SCAN+rVV10": 0.43, "HSE06-D3(BJ)": 0.42, "rev-vdW-DF2": 0.37, "RPBE": 0.5, "ωB97M-V": 0.42}, {"member": "NiCl₂", "note": "Cl* + Si(CH₃)₃(NMe₂) → NMe₂* + SiCl(CH₃)₃. NMe₂ is dimethylamide. The gap all but closes on the way. Its own record lists a doubt.", "r²SCAN+rVV10": -0.08, "HSE06-D3(BJ)": 0.01, "rev-vdW-DF2": -0.14, "RPBE": 0.07}], "agreement": {"margin": 0.03, "all methods but RPBE": {"on_each_member's_sign": {"agree": 1, "disagree": 0, "too_close_to_tell": 1}, "on_each_pair's_order": {"agree": 1, "disagree": 0}}, "all methods": {"on_each_member's_sign": {"agree": 1, "disagree": 1}, "on_each_pair's_order": {"agree": 1, "disagree": 0}}, "HSE06-D3(BJ) against r²SCAN+rVV10": {"on_each_member's_sign": {"agree": 1, "disagree": 0, "too_close_to_tell": 1}, "on_each_pair's_order": {"agree": 1, "disagree": 0}, "mean_difference": 0.04, "mean_absolute_difference_as_percent_of_the_mean_size": 19.6, "mean_absolute_difference_in_changes_between_members_as_percent_of_their_mean_size": 19.6}, "rev-vdW-DF2 against r²SCAN+rVV10": {"on_each_member's_sign": {"agree": 2, "disagree": 0}, "on_each_pair's_order": {"agree": 1, "disagree": 0}, "mean_difference": -0.06, "mean_absolute_difference_as_percent_of_the_mean_size": 23.5, "mean_absolute_difference_in_changes_between_members_as_percent_of_their_mean_size": 0.0}, "RPBE against r²SCAN+rVV10": {"on_each_member's_sign": {"agree": 1, "disagree": 1}, "on_each_pair's_order": {"agree": 1, "disagree": 0}, "mean_difference": 0.11, "mean_absolute_difference_as_percent_of_the_mean_size": 43.1, "mean_absolute_difference_in_changes_between_members_as_percent_of_their_mean_size": 15.7}}}]}